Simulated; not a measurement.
{"formula": "CsCuF6", "space_group": "R-3m", "property": "relaxed structure and formation energy", "method": {"name": "r²SCAN", "program": "dft", "known_error": "On oxides and halides in our tests, it missed measured formation enthalpies by 0.07 eV per atom and volumes by 1% on average. Its competing phases and elements may have used any of our builds. Put on one zero, their energies agreed within 0.13 meV per atom in nine of ten, but about one magnetic run in fifty ended in another state."}, "notes": ["A learned potential took the relaxation's first steps, and DFT finished it. No distortion of lower symmetry was looked for, except any that an order of spins or orbitals brings, so the crystal may be unstable against one.", "The hull is built from a list of measured and predicted phases of these elements, in the same method. Most of those were relaxed by a learned potential and then loosely by DFT, which in a few left the potential's cell as it was.", "In our tests the cohesive energies of 22 transition metals missed by 0.4 eV per atom on average, and a compound carries its elements' errors in proportion.", "The formation energy is relative to bcc Cs, fcc Cu and F₂ molecules.", "Our list of phases has no other structure of this formula, so none was compared.", "In our tests on oxides and fluorides of Cu or Ag that is beyond divalent, the gap in r²SCAN was typically 45 to 65% narrower than HSE06's, which may itself be too wide."], "values": {"formation_energy_eV_per_atom": -1.652, "energy_above_hull_meV_per_atom": 25, "cohesive_energy_eV_per_atom": 2.88, "band_gap_eV": 1.23, "gap_is_direct": false, "least_direct_gap_eV": 1.28, "density_g_per_cm3": 3.76, "volume_Å3_per_atom": 17.16, "magnetic_order": "none", "dimensions_of_bonding": 3, "is_polar": false, "nearest_neighbours_Å": {"Cu–F": 1.76, "Cs–F": 3.2}, "neighbours": {"Cs": "12 F at 3.20 Å [6 more F at 3.89 Å]", "Cu": "6 F at 1.76 Å [CuF₆ octahedron]", "F": "1 Cu at 1.76 Å and 2 Cs at 3.20 Å"}, "lowest_mixture_of_other_formulas": [{"formula": "CsCuF5", "space_group": "P-1", "share_of_atoms": 0.875, "formation_energy_eV_per_atom": -1.909, "structure_is_from": "our own calculations"}, {"formula": "F2", "space_group": "C2/c", "share_of_atoms": 0.125, "formation_energy_eV_per_atom": -0.048, "structure_is_from": "the Materials Project"}], "energy_above_that_mixture_meV_per_atom": 25}, "structure": {"cell": {"a": 5.758, "c": 14.34}, "sites": [["Cs", "3a", 0, 0, 0], ["Cu", "3b", 0, 0, 0.5], ["F", "18h", 0.1445, 0.8555, 0.4295]], "relaxed_in": "r²SCAN", "before_relaxation": {"source": "a calculated one from the Alexandria database", "space_group": "R-3m", "cell": {"a": 5.836, "c": 14.401}, "sites": [["Cs", "3a", 0, 0, 0], ["Cu", "3b", 0, 0, 0.5], ["F", "18h", 0.1458, 0.8542, 0.4281]]}}, "notes_on_the_results": {"notes": ["The relaxed crystal is itself among the listed phases, one from Alexandria.", "No moments survive from a start with parallel spins.", "The band gap is indirect, from the zone-boundary point k = (0, 0, 1.5) to the zone-boundary point k = (0, 0.5, 1). The least direct gap lies at the zone-boundary point k = (0, 0.5, 1). Here k is in the reciprocal axes of the conventional cell."]}, "run_times": {"relaxation_and_ground_state": ["The learned potential PET-MAD, first guess at the structure, which DFT may not use (8 atoms): 16 s on 4 vCPUs (AMD EPYC).", "r²SCAN single point, 2 runs (8 atoms): 11 s (7×7×7 k-mesh) and 12 s (4×4×4 k-mesh, spin-polarised) on 4 vCPUs (Intel Xeon).", "r²SCAN relaxation (8 atoms, 4×4×4 k-mesh, 6 steps): 16 s on 4 vCPUs (Intel Xeon).", "r²SCAN single point with band energies, 3 runs (8 atoms, 4×4×4 k-mesh): from 5 s (bands at 11 k-points) to 12 s (bands at 62 k-points) on 4 vCPUs (Intel Xeon), summing to 27 s.", "Together these used 5.5 vCPU-minutes."]}}